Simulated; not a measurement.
{"formula": "K2B2S5", "space_group": "Pnma", "property": "refractive index and optical absorption", "method": {"name": "r²SCAN+rVV10 by independent particles, moved to HSE06's gap, without excitons, local fields, phonons or spin–orbit coupling", "program": "dft", "known_error": "In our tests on 54 crystals with direct gaps over 1.2 eV, it missed the refractive index measured below the gap by 3% on average, while Abbe numbers were about a quarter too high, and absorption near the edge was often only half the measured."}, "notes": ["Local fields, which are strong in a molecule or a molecular ion, would lower the index most along its bonds, and can halve the birefringence.", "The onsets share the error of HSE06's gap. In our tests on 150 semiconductors to which it gave 1 to 4 eV, HSE06 missed the measured gap by 0.3 eV on average, and was up to about 1 eV too narrow in ionic ones.", "Coordinates of k are in the reciprocal axes of the conventional cell.", "The remaining notes are on the crystal's structure and ground state.", "The gap in r²SCAN+rVV10 is typically 20 to 30% too narrow, by our tests."], "values": {"refractive_index_at_long_wavelengths": 1.94, "electronic_permittivity": 3.77, "refractive_index_at_589_nm": 2.01, "refractive_index_at_589_nm_by_polarisation": {"along a": 2.07, "along b": 1.72, "along c": 2.2}, "birefringence_at_long_wavelengths": 0.421, "birefringence_at_589_nm": 0.482, "abbe_number": 19, "onset_of_direct_absorption_at_1_per_μm_eV": 3.93, "onset_above_band_gap_eV": 0.05, "onset_of_direct_absorption_at_10_per_μm_eV": 4.21, "direct_absorption_at_589_nm_per_μm": 0, "efficiency_of_an_ideal_solar_cell_0.5_μm_thick_by_direct_absorption_percent": 0.1}, "structure": {"cell": {"a": 12.921, "b": 8.085, "c": 8.423}, "sites": [["K", "8d", 0.1701, 0.0073, 0.0559], ["B", "4c", 0.0001, 0.25, 0.3092], ["B", "4c", 0.1035, 0.25, 0.6131], ["S", "4c", 0.1301, 0.25, 0.3983], ["S", "4c", 0.2011, 0.25, 0.759], ["S", "4c", 0.3927, 0.25, 0.0506], ["S", "4c", 0.4675, 0.25, 0.8301], ["S", "4c", 0.4777, 0.25, 0.3965]], "relaxed_in": "r²SCAN+rVV10", "starting_structure": "a guess, made by putting other elements into another crystal's structure, and relaxing or resizing it with learned potentials"}, "ground_state": {"method": "r²SCAN+rVV10", "program": "dft", "energy_above_hull_meV_per_atom": 9, "magnetic_order": "none"}, "notes_on_the_results": {"notes": ["Every transition is moved up by 0.86 eV, which makes the least direct gap 3.89 eV, as in HSE06. That is also its band gap.", "The transition across r²SCAN+rVV10's least direct gap, at the zone-boundary point k = (0, 0, 0.5), is weak: its Kane energy 2|p|²/m is 0.10 eV, as a mean over polarisations (0.05 along a, 0.00 along b and 0.25 along c). Several states lie at each end, and the Kane energy is summed over those at one end. The first transition at that point whose mean Kane energy is 1 eV or more lies 0.84 eV higher.", "Some polarisation reaches 1 per μm at 3.90 eV, and at 4.05 eV all of them do, a spread of 0.16 eV. By axis, it is first reached at 4.01 eV along a, 4.05 eV along b and 3.90 eV along c.", "Up to 11 eV, the mean ε₂, smoothed by 0.1 eV, has peaks of 4.5 at 5.2 eV, 4.4 at 7.0 eV, 4.2 at 7.8 eV and 6.9 at 8.9 eV.", "The remaining notes are on the crystal's structure and ground state.", "An estimate puts this formula's other structure higher. It rests on a stored DFT result in the DFT code's r²SCAN, shifted by a fit to the scale of the DFT code's r²SCAN+rVV10. Only the shift depends on a structure that a learned potential relaxed."]}, "run_times": {"this_property": ["HSE06 single point with band energies (36 atoms, 8 k-points, bands at 7 k-points): 35 s on 32 vCPUs (Intel Xeon).", "r²SCAN+rVV10 single point with independent-particle optics (36 atoms, 24 k-points, 268 bands, k·p interpolation between the k-points): 35 s on 16 vCPUs (Intel Xeon).", "r²SCAN+rVV10 single point with independent-particle optics (36 atoms, 24 k-points, 1 k-point for the optics, 71 empty bands): 24 s on 16 vCPUs (Intel Xeon).", "Together these used 34 vCPU-minutes."]}}